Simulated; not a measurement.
{"formula": "InSe", "space_group": "P6_3/mmc", "property": "Seebeck coefficient against doping and temperature", "of": {"carriers": "holes"}, "method": {"name": "Boltzmann equation at a constant relaxation time, on r²SCAN's bands with spin–orbit coupling and without rVV10", "program": "The DFT code and BoltzTraP2 26.3.1", "known_error": "In our tests on 18 doped crystals with gaps under 1 eV in r²SCAN, it missed 76 measured coefficients by 24 μV/K in the median, and nine in ten by under 100. Our checks add no k-points between the lines that a note describes, so a value can occasionally be off by several times what they show, above all where many bands cross near an edge, as in a supercell."}, "notes": ["Each mass is that of one parabolic band with as many holes and the same conductivity or Seebeck coefficient.", "The values without an axis are for grains of all orientations side by side.", "While one sign of carrier conducts, the coefficient depends on how the relaxation time changes with energy, and not on its length. The second set of values has scattering in proportion to the density of states, which in doped crystals missed measurements by more, nearly always falling short, and sometimes had the wrong sign.", "The highest power factor is sought among the dopings of 10¹⁷ to 10²¹ per cm³ that give the coefficient the carriers' own sign, and leave the Fermi level within 0.5 eV of the gap.", "Doping only moves the Fermi level in the static crystal's bands, which is crude at 10²¹ per cm³. Phonon drag and polarons are left out, and whether the crystal can be so doped or so heated isn't calculated."], "caution": "Some of these results are doubtful; see the notes after them.", "values": {"net_doping_per_cm3": [1e+18, 1e+19, 1e+20, 1e+21], "seebeck_coefficient_microvolt_per_K": {"300 K": [424, 232, 81, null], "600 K": [518, 322, 145, null], "900 K": [546, 378, 192, 59]}, "seebeck_coefficient_with_scattering_by_density_of_states_microvolt_per_K": {"300 K": [370, 181, null, null], "600 K": [462, 267, 98, null], "900 K": [280, 318, 139, 19]}, "seebeck_coefficient_by_axis_microvolt_per_K": {"a": {"300 K": [446, 255, 103, 29], "600 K": [553, 357, 178, 56], "900 K": [533, 418, 230, 81]}, "c": {"300 K": [420, 229, 76, null], "600 K": [511, 315, 137, null], "900 K": [550, 367, 181, null]}}, "conductivity_over_relaxation_time_1e18_per_ohm_m_s": {"300 K": [0.09, 0.87, 7.0, 44], "600 K": [0.074, 0.73, 6.4, 42], "900 K": [0.066, 0.64, 5.9, 41]}, "conductivity_over_relaxation_time_by_axis_1e18_per_ohm_m_s": {"a": {"300 K": [0.018, 0.18, 1.8, 22], "600 K": [0.019, 0.19, 1.9, 22], "900 K": [0.021, 0.19, 2.0, 22]}, "c": {"300 K": [0.23, 2.3, 17, 88], "600 K": [0.18, 1.8, 16, 83], "900 K": [0.16, 1.5, 14, null]}}, "undoped_seebeck_coefficient_microvolt_per_K": {"600 K": -322, "900 K": -226}, "undoped_seebeck_coefficient_with_scattering_by_density_of_states_microvolt_per_K": {"600 K": -714, "900 K": -485}, "undoped_seebeck_coefficient_by_axis_microvolt_per_K": {"a": {"600 K": -646, "900 K": -439}, "c": {"600 K": -39, "900 K": -25}}, "undoped_conductivity_over_relaxation_time_1e18_per_ohm_m_s": {"600 K": 0.00074, "900 K": 0.021}, "undoped_conductivity_over_relaxation_time_by_axis_1e18_per_ohm_m_s": {"a": {"600 K": 0.00052, "900 K": 0.016}, "c": {"600 K": 0.0012, "900 K": 0.033}}, "undoped_carriers_of_each_sign_per_cm3": {"600 K": 2700000000000000.0, "900 K": 8.8e+16}, "fermi_level_below_the_valence_band_top_eV": {"300 K": [-0.06, 0.0, 0.11, 0.45], "600 K": [-0.19, -0.07, 0.09, 0.44], "900 K": [-0.34, -0.16, 0.05, 0.43]}, "conductivity_mass_in_electron_masses": {"300 K": [0.31, 0.32, 0.4, 0.64], "600 K": [0.38, 0.39, 0.44, 0.66], "900 K": [0.44, 0.44, 0.48, 0.69]}, "seebeck_mass_in_electron_masses": {"300 K": [0.58, 0.59, 0.61, null], "600 K": [0.61, 0.61, 0.63, null], "900 K": [0.63, 0.63, 0.64, 0.67]}, "highest_power_factor_over_relaxation_time_1e10_W_per_m_K2_s": {"300 K": null, "600 K": null, "900 K": 23}, "doping_at_that_power_factor_per_cm3": {"300 K": null, "600 K": null, "900 K": 2e+20}, "seebeck_coefficient_at_that_power_factor_microvolt_per_K": {"300 K": null, "600 K": null, "900 K": 151}, "gap_of_these_bands_eV": 0.86}, "structure": {"cell": {"a": 4.017, "c": 16.931}, "sites": [["In", "4f", "1/3", "2/3", 0.1677], ["Se", "4f", "1/3", "2/3", 0.5928]], "relaxed_in": "r²SCAN+rVV10", "starting_structure": "a calculated one from the Materials Project"}, "ground_state": {"method": "r²SCAN+rVV10", "program": "dft", "energy_above_hull_meV_per_atom": 0, "magnetic_order": "none"}, "notes_on_the_results": {"notes": ["The undoped crystal's own electrons and holes change the coefficient by 10 μV/K or more up to 10¹⁸ per cm³ at 900 K, and the second set's often at heavier doping and lower temperature too. Those values hang on the gap, and on giving electrons and holes the same relaxation time. r²SCAN usually makes a gap too narrow. HSE06 gives these bands a gap of 1.18 eV.", "The bands have a gap of 0.86 eV, against a gap of 0.89 eV without spin–orbit coupling.", "The sums count the calculated bands' states within 1.2 eV of the band edges, with BoltzTraP2's limit on the Fermi function's argument (fd._FD_XMAX) set to 60. For the second set, our script finds the mean squared velocity at each energy in bins of 0.005 meV, on up to eight randomly shifted k-meshes.", "BoltzTraP2 interpolated the bands from 119 k-points that symmetry leaves distinct, and misses further points near the edges by about 1 meV. The crystal's lattice planes lie up to 16.9 Å apart, so each k-point near a band edge was put on a line of 12 across the zone, at right angles to those planes. As a check, the sums were repeated with lines of half as many, and with a Fourier series that is smoother from one line to the next, each time with other random shifts. That changes the given tables of Seebeck coefficients and conductivities by 5% or less, with a coefficient's size taken as at least 86 μV/K and at most 500. Any that it changes by over 5%, or doesn't give, is null, as is an axis's coefficient wherever its conductivity is. So is any mass or power factor that rests on one, or itself changes by over 10%, or whose best doping isn't settled.", "The undoped values hang on the gap, and the coefficient above all on the assumption that electrons and holes have the same relaxation time. At 600 and 900 K they hold only for a perfect crystal, since a real one's defects can outnumber so few carriers. At 300 K so few carriers cross the gap that they aren't given.", "The remaining notes are on the crystal's structure and ground state.", "At its size, the gap in r²SCAN+rVV10 is typically 20 to 40% too narrow, by our tests, and can be under half the real one."]}, "run_times": {"this_property": ["r²SCAN single point, 2 runs (8 atoms): 5 s (72 k-points) and 9 s (243 k-points) on 4 vCPUs (Intel Xeon 6975P-C).", "r²SCAN single point with band energies, 2 runs (8 atoms, 128 k-points): 8 s (bands at 3 k-points) and 9 s (bands at 78 k-points) on 4 vCPUs.", "r²SCAN+SOC single point with band energies, 3 runs (8 atoms, 98 k-points): from 9 s (bands at 24 k-points) to 14 s (bands at 38 k-points) on 16 vCPUs (AMD EPYC), summing to 36 s.", "r²SCAN+SOC single point with band energies (8 atoms, 98 k-points, bands at 76 k-points): 59 s on 4 vCPUs (Intel Xeon).", "BoltzTraP2, band interpolation and Boltzmann transport, 3 runs (8 atoms, 7 bands): from 13 s (119 irreducible k-points) to 14 s (101 irreducible k-points) on 4 vCPUs (Intel Xeon), summing to 41 s.", "Together these used 18 vCPU-minutes."]}}